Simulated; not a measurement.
{"formula": "K2Hg(CN)4", "space_group": "Fd-3m", "property": "the elastic constants, and the bulk, shear and Young's moduli", "method": {"name": "small strains, starting from the crystal as relaxed in optB86b-vdW", "program": "VASP 6.6.1", "run_in": "optB86b-vdW", "as_run": ["VASP strained the relaxed crystal, in optB86b-vdW."], "in_general": "The cell is strained slightly along each independent direction, its atoms are relaxed, and the elastic constants are read from the stresses, in the ground state's own method and magnetic order. The moduli are Hill's means for a dense polycrystal at 0 K. They say how a perfect crystal gives at first, and nothing of when it yields or breaks. Our DFT code, VASP or ABINIT gives the forces and stresses, and our own scripts fit the constants to them. Outside our DFT code they also relax the atoms, and they correct VASP's stress for its cutoff."}, "notes": ["VASP strained the relaxed crystal, in optB86b-vdW."], "structure": {"origin_choice": 2, "cell": {"a": 12.777}, "sites": [["K", "16c", 0, 0, 0], ["Hg", "8b", 0.375, 0.375, 0.375], ["C", "32e", 0.2762, 0.2762, 0.2762], ["N", "32e", 0.2233, 0.2233, 0.2233]], "relaxed_in": "optB86b-vdW", "starting_structure": "a calculated one from the Materials Project"}, "values": {"bulk_modulus_in_GPa": 18, "shear_modulus_in_GPa": 2, "Young's_modulus_in_GPa": 6}, "notes_on_the_results": {"notes": ["Elastic constants in GPa (atoms relaxed under strains of about 1%): C₁₁ = 21.9, C₁₂ = 15.7, C₄₄ = 1.6.", "A polycrystal, by Hill's mean: bulk modulus 17.7 GPa, shear modulus 2.1 GPa, Young's modulus 6.0 GPa, Poisson's ratio 0.44."]}, "run_times": {"this_calculation": ["The learned potential PET-OMat, finite-difference Hessian to precondition DFT's relaxation, 3 runs (22 atoms): 9 to 12 s each on 4 vCPUs (Intel Xeon), summing to 31 s.", "VASP, optB86b-vdW relaxation in a fixed cell for the elastic constants, 3 runs (22 atoms, 4×4×4 k-mesh): from 1.7 min (1 step) to 16 min (7 steps) on 32 vCPUs, summing to 31 min.", "Together these used 17 vCPU-hours."]}}